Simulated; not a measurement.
{"formula": "Cs2KPuO5", "space_group": "Immm", "property": "band gap", "method": {"name": "HSE06, without phonons or spin–orbit coupling", "program": "dft", "known_error": "We have no test on such magnets, and in our tests on four magnetic dioxides of actinides HSE06 missed the measured gap by 0.3 eV on average."}, "notes": ["Whether the gap is direct is judged in the zone of the magnetic cell, which is twice as large as the crystal's primitive cell and folds its bands.", "Spin–orbit coupling, which is left out, splits a partly filled f shell, and may change this gap markedly.", "The remaining notes are on the crystal's structure and ground state.", "A partly filled 5f shell has several states in r²SCAN, and a calculation can end in one that is up to 0.1 eV per atom above the lowest, with another gap and another ranking of the magnetic orders.", "r²SCAN puts the filled 5f levels of plutonium too high and the empty ones too low, so the real gap may be much wider than r²SCAN's, as it was by 1.5 to 2 eV in our tests of three dioxides.", "r²SCAN can choose the wrong magnetic order, or give one to a crystal that really has none."], "caution": "The crystal's structure or ground state is in some doubt; see the notes after the results.", "values": {"band_gap_eV": 3.13, "gap_type": "indirect, but nearly direct", "least_direct_gap_eV": 3.14, "band_gap_with_spin_orbit_eV": null}, "structure": {"cell": {"a": 4.327, "b": 6.291, "c": 13.759}, "sites": [["Cs", "4i", 0, 0, 0.2768], ["K", "2b", 0, 0.5, 0.5], ["Pu", "2d", 0.5, 0, 0.5], ["O", "2c", 0.5, 0.5, 0], ["O", "8l", 0, 0.2834, 0.0997]], "relaxed_in": "r²SCAN", "starting_structure": "a calculated one from the Alexandria database"}, "ground_state": {"method": "r²SCAN", "program": "dft", "energy_above_hull_meV_per_atom": 9, "band_gap_eV": 1.85, "band_gap_with_spin_orbit_eV": 1.33, "magnetic_order": "antiferromagnetic"}, "notes_on_the_results": {"notes": ["HSE06 with spin–orbit coupling isn't set up here for magnets. The change that the coupling makes in r²SCAN would leave a gap of 2.61 eV, but what it does to this partly filled shell there needn't hold in HSE06.", "The remaining notes are on the crystal's structure and ground state.", "The ground state's moments on plutonium are the spins alone, without the orbital moments that spin–orbit coupling brings. The real moments on plutonium, and their order, may be quite different, or they may vanish."]}, "run_times": {"this_property": ["HSE06 single point with band energies, 2 runs (18 atoms, 3×3×3 k-mesh, bands at 8 k-points, spin-polarised): 5.1 to 8.7 min each on 16 vCPUs.", "PBEsol+U single point, 2 runs (18 atoms, 8 k-points, spin-polarised): 7 to 22 s each on 4 vCPUs.", "PBEsol+U search for the lowest filling of the orbitals (18 atoms, 8 k-points, spin-polarised, light settings): 6 s on 4 vCPUs (AMD EPYC).", "Together these used 3.7 vCPU-hours."]}}